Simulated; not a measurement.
{"formula": "SrCaAg2Sb2", "space_group": "P-3m1", "property": "relaxed structure and formation energy", "method": {"name": "r²SCAN+rVV10", "program": "dft"}, "notes": ["A learned potential took the relaxation's first steps, and DFT finished it. No distortion of lower symmetry was looked for, except any that an order of spins or orbitals brings, so the crystal may be unstable against one.", "The hull is built from a list of measured and predicted phases of these elements, in the same method. Most of those were relaxed by a learned potential and then loosely by DFT, which in a few left the potential's cell as it was.", "In our tests the cohesive energies of 22 transition metals missed by 0.4 eV per atom on average, and a compound carries its elements' errors in proportion.", "The formation energy is relative to fcc Sr (ferromagnetic in r²SCAN+rVV10, unlike the real metal; the moments lower that metal by about 8 meV per Sr atom), fcc Ca, fcc Ag and rhombohedral Sb.", "Our list of phases has no other structure of this formula, so none was compared."], "caution": "Some of these results are doubtful; see the notes after them.", "values": {"formation_energy_eV_per_atom": -0.828, "energy_above_hull_meV_per_atom": 10, "cohesive_energy_eV_per_atom": 3.51, "band_gap_eV": 0.05, "gap_is_direct": false, "least_direct_gap_eV": 0.58, "density_g_per_cm3": 6.12, "volume_Å3_per_atom": 26.55, "magnetic_order": "none", "formation_energy_with_spin_orbit_eV_per_atom": -0.828, "band_gap_with_spin_orbit_eV": 0.0, "states_at_fermi_level_with_spin_orbit_per_eV_per_atom": 0.014, "dimensions_of_bonding": 3, "is_polar": false, "nearest_neighbours_Å": {"Ag–Sb": 2.73, "Ca–Ag": 3.29, "Sr–Sb": 3.46}, "neighbours": {"Sr": "6 Sb at 3.46 Å and 6 Ag at 3.56 Å", "Ca": "6 Ag at 3.29 Å and 6 Sb at 3.38 Å", "Ag": "3 Sb at 2.73 Å, 3 Ca at 3.29 Å and 3 Sr at 3.56 Å", "Sb": "3 Ag at 2.73 Å, 3 Ca at 3.38 Å and 3 Sr at 3.46 Å"}, "lowest_mixture_of_other_formulas": [{"formula": "CaAgSb", "space_group": "P-62m", "share_of_atoms": 0.5, "formation_energy_eV_per_atom": -0.805, "structure_is_by_analogy": true}, {"formula": "SrAgSb", "space_group": "P6_3/mmc", "share_of_atoms": 0.5, "formation_energy_eV_per_atom": -0.87, "structure_is_by_analogy": true}], "energy_above_that_mixture_meV_per_atom": 10}, "structure": {"cell": {"a": 4.729, "c": 8.226}, "sites": [["Sr", "1a", 0, 0, 0], ["Ca", "1b", 0, 0, 0.5], ["Ag", "2d", "1/3", "2/3", 0.2777], ["Sb", "2d", "1/3", "2/3", 0.7419]], "relaxed_in": "r²SCAN+rVV10", "before_relaxation": {"source": "a calculated one from the Alexandria database", "space_group": "P-3m1", "cell": {"a": 4.78, "c": 8.329}, "sites": [["Sr", "1a", 0, 0, 0], ["Ca", "1b", 0, 0, 0.5], ["Ag", "2d", "1/3", "2/3", 0.2782], ["Sb", "2d", "1/3", "2/3", 0.7422]]}}, "notes_on_the_results": {"notes": ["The values with spin–orbit coupling rest on a further run, with no atom moved. All the others leave it out. The states at the Fermi level that it has with the coupling are averaged over about 0.1 eV, and the mesh of k-points doesn't resolve so few.", "With a gap as narrow as this crystal's, r²SCAN+rVV10 can put the wrong valley lowest, as it does in Ge.", "The CaAgSb in the mixture lies 8 meV per atom below a measured form, which is in space group Pnma (COD 1509165).", "No lower state came from starting with parallel spins.", "The band gap is indirect, from Γ to M. The least direct gap lies at Γ.", "With spin–orbit coupling it has no gap, as the valence and conduction bands overlap by at least 0.11 eV.", "In r²SCAN+rVV10, a gap as narrow as this crystal's is often half the real one, or less."], "on_the_method": {"known_error": "On compounds with a large volume per atom in our tests, it missed measured formation enthalpies by 0.06 eV per atom and volumes by 1.7% on average. Its competing phases and elements may have used any of our builds. Put on one zero, their energies agreed within 0.13 meV per atom in nine of ten, but about one magnetic run in fifty ended in another state."}}, "run_times": {"relaxation_and_ground_state": ["The learned potential PET-MAD, first guess at the structure, which DFT may not use (6 atoms): 13 s on 4 vCPUs (Intel Xeon).", "r²SCAN+rVV10 single point, 6 runs (6 atoms): from 9 s (243 k-points, light settings) to 18 s (648 k-points) on 4 vCPUs, summing to 70 s.", "r²SCAN+rVV10 relaxation (6 atoms, 144 k-points, 5 steps): 15 s on 4 vCPUs (AMD EPYC).", "r²SCAN+rVV10 relaxation (6 atoms, 288 k-points, 3 steps): 7 s on 16 vCPUs (AMD EPYC).", "r²SCAN+rVV10 single point with band energies (6 atoms, 375 k-points, bands at 161 k-points): 9 s on 16 vCPUs (AMD EPYC).", "r²SCAN+rVV10 single point with band energies (6 atoms, 375 k-points, bands at 9 k-points): 13 s on 4 vCPUs (AMD EPYC).", "r²SCAN+rVV10+SOC single point with band energies (6 atoms, 196 k-points, bands at 9 k-points): 9 s on 16 vCPUs (AMD EPYC).", "r²SCAN+rVV10+SOC single point with density of states (6 atoms, 144 k-points, 1,152-point k-mesh for the density of states): 19 s on 16 vCPUs (AMD EPYC).", "Together these used 19 vCPU-minutes."]}}